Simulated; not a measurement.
{"step": "MoH2Cp2* + O* → MoH2(cyclo[CCHCHCHCH])(Cp)* + OH*", "abbreviations": {"Cp": "cyclopentadienyl, C5H5"}, "face": "Mo(321)", "about": "Part of a network of reactions for the thermal atomic layer deposition of Mo on itself. The slab was cut from the crystal at rev-vdW-DF2's lattice (a = 3.149 Å), and is 8.2 Å thick, with its lowest 45% of atoms held. It has narrow (110) terraces, between close-packed steps. In rev-vdW-DF2's tests of this slab with Cl, CO and an adatom, a finer k-mesh than the energies' moved an energy of adsorption by up to 0.02 eV (0.9%), a wider cell (where the site was the same) by 0.010 eV (0.5%), and more held layers by 0.007 eV (0.4%), where the percentages are of those energies' mean size.", "method": "Plane-wave PAW DFT in our DFT code. rev-vdW-DF2 made the structures and vibrations, from starts that learned potentials proposed, and r²SCAN+rVV10, optB88-vdW and RPBE are single points on those structures. optB88-vdW is close kin to rev-vdW-DF2, so their agreement shows little, and RPBE has no dispersion, so it binds large fragments too weakly. A star marks what is adsorbed. Each fragment is alone in its cell on a clean face, where a film that grows is crowded and rough. Energies are electronic, with no zero-point energy unless they say so. The slab is Mo99, with its lowest 45 atoms held, in a cell of 1.67 nm² by 25 Å, with a dipole correction. Its k-mesh is 2×2 shifted for structures and 2×2 shifted for energies, which are extrapolated from a Gaussian smearing of 0.2 eV. Each energy had a search for lower electronic states. rev-vdW-DF2's also tested for a magnet, and the other methods have spin only where it found one. Wavenumbers are with the slab held still, so by the reduced mass the stretch of a bond to one of its atoms is too low, by up to about half where that atom is much the lighter. Reactants and products are each at their lowest found, and apart, from runs that aren't among those timed here. For a metal complex that any cycle doses, a whole silane, H2, O2, O3 and N2O, that is only among the forms in which it lands from the gas. Atoms count as bonded within 1.22 times the sum of their covalent radii plus 0.1 Å, and hollows of different stacking aren't told apart.", "search": "The learned potential PET-MAD began 18 scans and 40 guesses with the bonds half made, and refined the lowest, which it also tried at 24 other places. Another learned potential climbed from 32 copies of the lowest tops. DFT tried 4 of the lowest paths, and a lower one may exist. Moves between sites and conformers are taken to be faster than the step. One calculator jumped between all these structures, which is the likely cause of any warning on its trajectory's energy.", "known_errors": ["Against 15 barriers of small molecules on Ru, Rh, Ir and NiAl, derived from measurements (three are those of functionals that match molecular beams, one of them RPBE), the mean absolute error was 0.41 eV (46% of the mean size) in rev-vdW-DF2, 0.50 (55%) in r²SCAN+rVV10, 0.35 (39%) in optB88-vdW and 0.16 (18%) in RPBE. On average rev-vdW-DF2 put the 7 from the gas 0.56 eV (77%) too low, the 5 splittings on the surface 0.29 eV (31%) too low and the 3 recombinations 0.28 eV (22%) too high. In rev-vdW-DF2, 29 differences between them of over 0.2 eV (0.87 on average) were 58% off, and 86% had the right sign. So rev-vdW-DF2 missed our pass mark (0.2 eV and 25%, with differences under 50% off and 85% right in sign). RPBE met it. Trends between faces are barely tested. No measured case had a halogen, a precursor or a large ligand, or was on Mo or a silicide.", "In all 26 whole reactions that were checked against tabulated enthalpies (of metal halides, carbonyls and RuO₄), all four methods put the way from the gaseous precursor to the film too far uphill, by a mean 1.6 to 1.9 eV a molecule (47% to 57% of the mean size). Their spread doesn't show this error, and how it's shared among the steps is unknown.", "A random 162 steps were searched again on PET-MAD alone, about three times as hard and from another seed. In rev-vdW-DF2 its top was over 0.1 eV lower (about 14% of a typical barrier) in 24, and that much higher in 11. Only 10 of the lower ones were converged saddles that lead to the products, and those were at most 0.5 eV lower.", "As a test of the program alone, VASP made r²SCAN+rVV10 single points on the same structures for 1099 steps of smaller fragments without spin. Its barriers differed from our DFT code's by a mean 0.004 eV (0.6% of their mean size), and by at most 0.03."], "outcome": "The top is a saddle that was converged on DFT's forces, with a negative curvature along its mode. DFT relaxations from its two sides gave the structures before and after it. Those could stop at 0.05 eV/Å, so either may be a shelf and no true minimum.", "top_above_the_reactants_eV": {"rev-vdW-DF2": 2.18, "r²SCAN+rVV10": 2.38, "optB88-vdW": 2.06, "RPBE": 1.73, "range": "0.65 eV, 31% of their mean size (0.32 eV without RPBE)"}, "reaction_energy_eV": {"rev-vdW-DF2": -0.7, "r²SCAN+rVV10": -0.79, "optB88-vdW": -0.5, "RPBE": -0.22, "range": "0.57 eV, 103% of their mean size (0.29 eV without RPBE)", "signs": "agree"}, "rates": {"about": "By transition-state theory, at kT/h over the highest in free energy of the top and the two sides, with no tunnelling, diffusion or count of equivalent paths. Where two fragments meet, a constant is per site, and is to be multiplied by both coverages. The adsorbate's atoms vibrate harmonically on a rigid slab, with imaginary modes and those under 50 cm⁻¹ raised to that, which understates the entropy of what is loosely bound.", "°C": [200, 300, 400], "forward": {"rev-vdW-DF2_zero_point_change_to_the_top_eV": -0.02, "rev-vdW-DF2_prefactor_over_the_top_at_300_°C_per_s": "1.1e+13", "log10_rate_constant_per_s": {"rev-vdW-DF2": [-10.0, -6.0, -3.2], "r²SCAN+rVV10": [-12.1, -7.7, -4.6], "optB88-vdW": [-8.7, -4.9, -2.2], "RPBE": [-5.2, -2.0, 0.2], "range": [6.9, 5.7, 4.8], "range_without_RPBE": [3.4, 2.8, 2.4]}}, "backward": {"rev-vdW-DF2_zero_point_change_to_the_top_eV": 0.1, "rev-vdW-DF2_prefactor_over_the_top_at_300_°C_per_s": "9.9e+13", "log10_rate_constant_per_s": {"rev-vdW-DF2": [-17.7, -12.2, -8.3], "r²SCAN+rVV10": [-20.8, -14.7, -10.5], "optB88-vdW": [-14.3, -9.3, -5.9], "RPBE": [-7.8, -4.0, -1.3], "range": [13.0, 10.7, 9.2], "range_without_RPBE": [6.5, 5.4, 4.6]}}}, "in_rev-vdW-DF2": {"apart": {"MoH2Cp2*": "Mo to 6 Mo; C to 1 Mo (×3); C to 3 Mo (×2); C to 2 Mo; H to 1 Mo (×2)", "O*": "O to 3 Mo", "MoH2(cyclo[CCHCHCHCH])(Cp)*": "Mo to 6 Mo; C to 3 Mo (×2); H to 1 Mo (×3); C to 1 Mo (×5); C to 2 Mo (×2); H to 2 Mo", "OH*": "O to 2 Mo"}, "along_the_path": {"before": {"eV_against_the_top_on_the_structures_mesh": -1.13, "parting_C4–H5_Å": 1.1, "forming_H5–O24_Å": 2.49, "bonded": "Mo to 4 Mo; C to 1 Mo (×2); C to 2 Mo; H to 1 Mo; H to 2 Mo; O to 2 Mo"}, "top": {"eV_against_the_top_on_the_structures_mesh": 0.0, "parting_C4–H5_Å": 1.52, "forming_H5–O24_Å": 1.2, "bonded": "Mo to 4 Mo; C to 1 Mo (×4); C to 2 Mo; H to 1 Mo (×2); H to 2 Mo; O to 2 Mo"}, "after": {"eV_against_the_top_on_the_structures_mesh": -0.55, "parting_C4–H5_Å": 2.86, "forming_H5–O24_Å": 0.97, "bonded": "Mo to 4 Mo; C to 1 Mo (×4); C to 2 Mo; H to 1 Mo; H to 2 Mo; O to 2 Mo"}}, "at_the_top": {"bonds_to_the_slab_Å": {"Mo1–Mo(s)": [2.7, 2.7, 3.08, 3.28], "C2–Mo(s)": [2.34], "C4–Mo(s)": [2.25, 2.26], "H5–Mo(s)": [2.01], "C6–Mo(s)": [2.39], "C8–Mo(s)": [2.44], "C10–Mo(s)": [2.35], "H22–Mo(s)": [1.89], "H23–Mo(s)": [1.97, 2.0], "O24–Mo(s)": [1.98, 2.1]}, "own_bonds_Å": {"C2–C4": 1.45, "Mo1–C6": 2.49, "C4–C6": 1.47, "Mo1–C8": 2.54, "C6–C8": 1.44, "C2–C10": 1.42, "C8–C10": 1.45, "Mo1–C12": 2.35, "Mo1–C14": 2.35, "C12–C14": 1.43, "Mo1–C16": 2.34, "C14–C16": 1.43, "Mo1–C18": 2.34, "C16–C18": 1.43, "Mo1–C20": 2.36, "C12–C20": 1.43, "C18–C20": 1.42, "Mo1–H22": 1.79, "Mo1–H23": 1.86, "H5–O24": 1.2}, "bader_charge_e": -1.74, "bader_charges_e": {"Mo1": 0.91, "C2": -0.14, "C4": -0.46, "C6": -0.22, "C8": -0.21, "C10": -0.14, "C12": -0.14, "C14": -0.13, "C16": -0.14, "C18": -0.12, "C20": -0.12, "O24": -1.1}, "work_function_eV": {"clean": 4.46, "with_it": 3.86}, "d_band_centre_of_the_bonded_atoms_when_clean_eV": -0.17, "largest_move_of_a_slab_atom_Å": 0.42, "wavenumbers_cm-1": "1359i 46 50 72 116 128 135 144 159 177 197 261 297 313 330 335 348 414 422 538 541 572 576 579 703 710 769 775 785 792 798 812 816 819 832 844 880 891 944 978 992 997 1004 1038 1044 1046 1067 1078 1107 1119 1160 1171 1233 1243 1285 1339 1351 1352 1363 1405 1415 1479 1532 3034 3065 3099 3104 3108 3122 3129 3140 3144", "structure_Å": "Mo1 0.00 0.00 1.79; C2 -0.48 4.20 1.74; H3 -0.61 5.21 1.35; C4 0.80 3.54 1.90; H5 2.16 4.21 1.99; C6 0.51 2.29 2.62; H7 1.28 1.77 3.19; C8 -0.92 2.16 2.76; H9 -1.48 1.52 3.44; C10 -1.52 3.32 2.14; H11 -2.59 3.53 2.12; C12 -0.94 -1.35 3.47; H13 -2.01 -1.30 3.71; C14 0.09 -0.56 4.07; H15 -0.05 0.20 4.84; C16 1.33 -0.94 3.48; H17 2.31 -0.53 3.71; C18 1.06 -1.96 2.52; H19 1.79 -2.44 1.87; C20 -0.33 -2.22 2.52; H21 -0.84 -2.95 1.89; H22 1.67 0.11 1.16; H23 -1.56 -0.64 1.00; O24 3.26 4.49 1.60; Mo(s) 1.75 0.53 -0.68; Mo(s) -0.60 -0.82 -0.71; Mo(s) -2.68 0.70 0.03; Mo(s) -0.34 2.28 0.39; Mo(s) 2.13 3.58 0.09; Mo(s) 4.50 4.91 0.12"}}, "notes": ["Whatever has over nine atoms other than H is in a wider cell than the rest. Each energy is taken against its own cell's clean slab."], "doubts": ["Some of these results are doubtful; see the notes after them."], "notes_on_the_results": {"doubts": ["MoH2Cp2* has a ring that lies on the slab, and holds its Mo by only one carbon, so it's well on the way to splitting.", "MoH2(cyclo[CCHCHCHCH])(Cp)* has a ring that lies on the slab, and holds its Mo by only one carbon, so it's well on the way to splitting."]}, "run_times": ["a search for a fragment's poses with the learned potential PET-MAD (122 atoms): 1,407 s on 16 vCPUs (AMD EPYC).", "a search for a step's saddles with the learned potential PET-MAD (123 atoms): 2,970 s on 16 vCPUs (AMD EPYC).", "rev-vdW-DF2 search for a saddle and its ends in our DFT code, with the learned potential PET-MAD choosing the steps, 2 runs (123 atoms): 2,362 to 7,908 s each on 16 vCPUs (Intel Xeon).", "rev-vdW-DF2 relaxation of a slab in our DFT code (99 atoms): 82 s on 16 vCPUs (AMD EPYC).", "rev-vdW-DF2 single point on a slab in our DFT code, with a search for lower electronic states, 3 runs (99 to 123 atoms): 57 to 938 s each on 16 vCPUs (AMD EPYC).", "r²SCAN+rVV10 single point on a slab in our DFT code, with a search for lower electronic states, 2 runs (99 to 123 atoms): 197 to 445 s each on 16 vCPUs (AMD EPYC).", "optB88-vdW single point on a slab in our DFT code, with a search for lower electronic states, 2 runs (99 to 123 atoms): 89 to 90 s each on 16 vCPUs (AMD EPYC).", "RPBE single point on a slab in our DFT code, with a search for lower electronic states, 2 runs (99 to 123 atoms): 51 to 108 s each on 16 vCPUs (AMD EPYC, Intel Xeon).", "searches for saddles and their ends with a learned potential, and not DFT (123 atoms): 43 s on one shared H100.", "rev-vdW-DF2 force constants of an adsorbate by finite differences in our DFT code, 4 runs (123 atoms): 1,198 to 2,263 s each on 16 vCPUs (AMD EPYC, Intel Xeon)."]}